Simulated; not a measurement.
{"formula": "GaIr2O6", "space_group": "P321", "property": "band gap", "method": {"name": "HSE06, without phonons or spin–orbit coupling", "program": "dft", "known_error": "In our tests HSE06 left no gap in two magnets that are measured to have one of about 1 eV or more."}, "notes": ["The calculation keeps the crystal's symmetry, so it could miss a gap that needs orbitals or charges to order, or atoms to pair.", "Spin–orbit coupling, which is left out, can open a gap in a partly filled 4d or 5d shell.", "An atomic sphere holds only a third to three quarters of a 4d or 5d ion's spin.", "The remaining notes are on the crystal's structure and ground state.", "Without a U, r²SCAN can turn an insulating oxide or halide with moments into a metal.", "The magnetic orders were compared without spin–orbit coupling, which is strong on Ir, and can change which is lowest.", "r²SCAN can give a metal moments that are too large, or that the real one lacks, and can choose the wrong order."], "caution": "Some of these results are doubtful; see the notes after them.", "structure": {"cell": {"a": 8.649, "c": 4.251}, "sites": [["Ga", "1a", 0, 0, 0], ["Ga", "2d", "1/3", "2/3", 0.4941], ["Ir", "3e", 0.3465, 0, 0], ["Ir", "3f", 0.6804, 0, 0.5], ["O", "6g", 0.103, 0.221, 0.2366], ["O", "6g", 0.1133, 0.572, 0.2524], ["O", "6g", 0.2164, 0.4465, 0.7359]], "relaxed_in": "r²SCAN", "starting_structure": "a calculated one from the Alexandria database"}, "values": {"band_gap_eV": 0.0, "sizes_of_the_largest_moments_within_atomic_spheres_μB": {"Ir": 0.63, "O": 0.21}}, "ground_state": {"method": "r²SCAN", "program": "dft", "energy_above_hull_meV_per_atom": 72, "band_gap_eV": 0.0, "band_gap_with_spin_orbit_eV": 0.0, "magnetic_order": "antiferromagnetic", "kind_of_order_is_decided_in_this_method": false}, "notes_on_the_results": {"notes": ["HSE06's state is the lower of two that were found with the d or f orbitals filled differently, by 7 meV per atom.", "The remaining notes are on the crystal's structure and ground state.", "The magnetic order is undecided, since the lowest states are too close to rank with confidence.", "Spin–orbit coupling takes the ground state's largest spin moment from 0.54 to 0.32 μB."]}, "run_times": {"this_property": ["HSE06 single point with band energies, 2 runs (54 atoms, 20 k-points, bands at 13 k-points, spin-polarised): 29 to 66 min each on 32 vCPUs (AMD EPYC).", "PBEsol+U single point, 6 runs (54 atoms, 6 k-points, spin-polarised): 20 to 65 s each on 4 vCPUs, summing to 3.4 min.", "PBEsol+U search for the lowest filling of the orbitals (54 atoms, 6 k-points, spin-polarised, light settings): 3.5 min on 16 vCPUs (AMD EPYC).", "Together these used 52 vCPU-hours."]}}